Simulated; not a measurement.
{"material": "ZrIr₂ on GaN(000-1)", "family": "contacts to nitride semiconductors", "design": {"semiconductor": "GaN", "face": "(000-1)", "contact": "ZrIr2"}, "name": "ZrIr₂ on GaN(000-1)", "semiconductor": "GaN", "semiconductor_face": "(000-1)", "contact": "ZrIr2", "contact_structure": "relaxed from COD 1522490", "contact_space_group": "Fd-3m", "spin": "none, so any magnetic order is left out", "terminating_element": null, "segregated_element": null, "method": "Periodic cells of alternating semiconductor and contact, each with two interfaces and its own orientation of the contact, which takes the strain. The learned potential PET-MAD chose each cell's endings and arrangement. Our DFT code then relaxed all but the semiconductor's middle in r²SCAN (PAW, 480 eV). A barrier joins r²SCAN's Fermi level to the bulk's HSE06 band edges through the electrostatic potential in that middle, with spin–orbit coupling in the valence edge. It is the named face's, and the interface energy is the mean of that face's and the opposite one's. The interface energy is against the bulk semiconductor and the strained contact, whose strain energy is the learned potential's, at the chemical potentials given, which are in the middle of any range that is left free, and against the pure element for any added atoms. That with no reservoir has each cell at the potentials that favour it least, of those that the two crystals allow. A relaxation has settled once its forces are under 0.12 eV/Å and the next step promises under 0.03 eV, or once they are under 0.35 eV/Å and two steps have gained under 0.03 eV.", "check_against_measurements": {"summary": "This method failed its comparison with measurements on such contacts. Against published electron barriers of 13 contacts on GaN and AlN, it was 1.16 eV off (root mean square), though studies of n-type and p-type layers differ by more than that among themselves. Within one study, the difference between two contacts was 1.00 eV off, which is worse than the 0.42 eV of predicting none. AlGaN₂, BN, most compounds and interface energies are unchecked. That comparison came before the search was made to favour stoichiometric faces, and a rerun of most of its cases was still worse than predicting none. The calculated gaps of GaN and AlN are 3.15 and 5.61 eV, against a measured 3.43 (Liu et al., MRS Proceedings) and 6.02 (Physical Review B 82, 075208, 2010). So these values are this method's, and aren't known to be a real contact's.", "properties": {}}, "notes": ["on this polar face the barrier is rough, as the potential's slope in the semiconductor's middle is followed in a straight line to the face", "every interface is clean and at 0 K; the search lets the outer 3 to 4 Å of each crystal mix, which for a reactive metal can take up most or all of the contact, as that may be only 11 Å thick", "the search is short and can miss the lowest arrangement, and the barriers have no image lowering or band bending", "the k-mesh is shifted to leave out the zone's centre, so states at a band's very edge aren't sampled; a negative barrier means that the Fermi level lies in the band, and its size is rough", "VASP supplied the band edges' small steps from the k-mesh to the true extrema, and the spin–orbit shift", "in choosing the cells, any more or less N than a stoichiometric face has was priced at whichever end of the semiconductor's range of chemical potentials favours it least", "the search could add or remove outer atoms, so the element that meets the contact needn't be the one that usually ends this face"], "caution": "Some of these results are doubtful; see the notes after them.", "electron_barrier_eV": 0.99, "hole_barrier_eV": 2.16, "hse06_band_gap_eV": 3.15, "interface_energy_J_per_m2": 1.37, "interface_energy_with_no_reservoir_J_per_m2": 2.42, "values_are": "means over the cells", "cells_without_a_result": 0, "barrier_standard_error_eV": 0.27, "barrier_standard_error_is": "from the 0.27 eV by which such a contact's cells usually scatter", "chemical_potentials_against_the_elements_eV": {"Ga": -0.65, "N": -0.65, "Zr": -1.12, "Ir": -0.56}, "cells": [{"contact_face": "(111)", "contact_strains_percent": [5.8, 5.8], "area_angstrom2": 26.4, "formula": "Ga24Ir13N25Zr9", "electron_barrier_eV": 0.99, "hole_barrier_eV": 2.16, "interface_energy_J_per_m2": 1.37, "rough_electron_barrier_at_the_opposite_face_eV": 0.49, "depth_of_the_deepest_atom_whose_bonding_differs_from_the_bulks_angstrom": 5.2, "k_mesh": [6, 6, 1], "largest_force_eV_per_angstrom": 0.063, "relaxation_settled": true, "thickest_mixed_layer_angstrom": 1.7, "contact_atoms": 22, "contact_atoms_over_3.6_angstrom_from_the_semiconductors": 15, "structure_from_the_learned_potential": {"lattice_angstrom": [[4.783, 2.761, 0.0], [-4.783, 2.761, 0.0], [-4.457, -0.626, 36.622]], "species": ["Ir", "Ir", "Ir", "Zr", "Ir", "Zr", "N", "Ga", "N", "Zr", "N", "Ga", "N", "Ga", "Ga", "Ga", "Ga", "N", "N", "N", "Ga", "Ga", "Ga", "N", "N", "N", "Ga", "Ga", "Ga", "N", "N", "N", "Ga", "Ga", "Ga", "N", "N", "N", "Ga", "Ga", "Ga", "N", "N", "N", "Ga", "Ga", "Ga", "N", "N", "N", "Ga", "Ga", "Ga", "N", "N", "N", "Zr", "Ir", "Zr", "Ir", "Ir", "Ir", "Zr", "Ir", "Zr", "Ir", "Ir", "Ir", "Zr", "Ir", "Zr"], "cartesian_positions_angstrom": [[-0.755, 4.522, -13.909], [-3.287, 3.368, -13.603], [1.743, 3.276, -13.5], [-0.846, 1.854, -12.31], [-1.965, 4.312, -11.474], [0.771, 4.711, -11.309], [-0.806, 6.038, -10.705], [-2.195, 3.176, -9.336], [1.425, 4.281, -9.375], [3.062, 3.132, -8.84], [-1.052, 2.531, -7.816], [0.469, 3.84, -7.764], [-4.996, 2.731, -7.27], [0.852, 1.446, -7.832], [-1.557, 2.728, -5.629], [-0.032, -0.001, -5.372], [1.614, 2.787, -5.567], [-3.144, 3.676, -4.948], [3.162, 3.712, -4.864], [-0.014, 3.652, -4.871], [-3.188, 3.682, -2.917], [3.188, 3.682, -2.917], [0.0, 3.682, -2.917], [-1.594, 2.761, -2.277], [0.0, 0.0, -2.277], [1.594, 2.761, -2.277], [-1.594, 2.761, -0.32], [0.0, 0.0, -0.32], [1.594, 2.761, -0.32], [-3.188, 3.682, 0.32], [3.188, 3.682, 0.32], [0.0, 3.682, 0.32], [-3.188, 3.682, 2.277], [3.188, 3.682, 2.277], [0.0, 3.682, 2.277], [-1.594, 2.761, 2.917], [0.0, 0.0, 2.917], [1.594, 2.761, 2.917], [-1.589, 2.764, 4.868], [-0.002, -0.001, 4.865], [1.594, 2.769, 4.864], [-3.19, 3.686, 5.494], [3.188, 3.682, 5.514], [0.002, 3.684, 5.524], [1.589, 0.933, 7.426], [3.186, 3.677, 7.46], [0.009, 3.687, 7.477], [-1.614, 2.769, 8.08], [0.015, 0.018, 8.107], [1.598, 2.748, 8.123], [-1.645, 2.76, 10.0], [0.03, 0.029, 10.05], [1.596, 2.732, 10.078], [-0.01, 3.684, 10.584], [-1.595, 0.929, 10.621], [-3.173, 3.685, 10.874], [-0.528, 3.696, 12.618], [-1.465, 0.945, 12.669], [1.132, 0.936, 13.103], [1.302, 3.861, 14.504], [3.465, 2.252, 14.901], [-1.028, 2.247, 14.979], [1.308, 0.998, 16.324], [0.081, 3.86, 16.818], [2.887, 3.733, 17.306], [-1.955, 3.904, 18.625], [0.244, 2.247, 18.874], [0.561, 5.076, 19.056], [2.838, 3.766, 20.439], [1.61, 1.209, 20.918], [-0.368, 3.743, 21.23]]}, "structure_relaxed_in_r2scan": {"lattice_angstrom": [[4.783, 2.761, 0.0], [-4.783, 2.761, 0.0], [-4.55, -0.439, 36.427]], "species": ["Ir", "Ir", "Ir", "Zr", "Ir", "Zr", "N", "Ga", "N", "Zr", "N", "Ga", "N", "Ga", "Ga", "Ga", "Ga", "N", "N", "N", "Ga", "Ga", "Ga", "N", "N", "N", "Ga", "Ga", "Ga", "N", "N", "N", "Ga", "Ga", "Ga", "N", "N", "N", "Ga", "Ga", "Ga", "N", "N", "N", "Ga", "Ga", "Ga", "N", "N", "N", "Ga", "Ga", "Ga", "N", "N", "N", "Zr", "Ir", "Zr", "Ir", "Ir", "Ir", "Zr", "Ir", "Zr", "Ir", "Ir", "Ir", "Zr", "Ir", "Zr"], "cartesian_positions_angstrom": [[-0.712, 4.26, -13.815], [-3.277, 3.183, -13.471], [1.84, 3.098, -13.395], [-0.776, 1.628, -12.183], [-1.915, 4.124, -11.362], [0.765, 4.485, -11.231], [-0.697, 5.899, -10.515], [-2.078, 2.832, -9.318], [1.505, 4.07, -9.307], [2.955, 2.709, -8.799], [-1.029, 2.6, -7.679], [0.586, 3.773, -7.631], [-5.033, 2.653, -7.297], [0.64, 1.327, -8.089], [-1.551, 2.748, -5.646], [-0.035, 0.026, -5.4], [1.621, 2.815, -5.546], [-3.152, 3.697, -4.949], [3.177, 3.735, -4.845], [-0.022, 3.686, -4.844], [-3.188, 3.682, -2.917], [3.188, 3.682, -2.917], [0.0, 3.682, -2.917], [-1.594, 2.761, -2.277], [0.0, 0.0, -2.277], [1.594, 2.761, -2.277], [-1.594, 2.761, -0.32], [0.0, 0.0, -0.32], [1.594, 2.761, -0.32], [-3.188, 3.682, 0.32], [3.188, 3.682, 0.32], [0.0, 3.682, 0.32], [-3.188, 3.682, 2.277], [3.188, 3.682, 2.277], [0.0, 3.682, 2.277], [-1.594, 2.761, 2.917], [0.0, 0.0, 2.917], [1.594, 2.761, 2.917], [-1.586, 2.76, 4.874], [0.003, -0.002, 4.872], [1.599, 2.765, 4.87], [-3.183, 3.684, 5.491], [3.193, 3.68, 5.514], [0.007, 3.681, 5.516], [1.6, 0.929, 7.435], [3.197, 3.675, 7.473], [0.017, 3.683, 7.479], [-1.601, 2.769, 8.078], [0.028, 0.009, 8.093], [1.606, 2.747, 8.116], [-1.623, 2.759, 10.018], [0.034, 0.021, 10.059], [1.599, 2.744, 10.092], [-0.008, 3.684, 10.614], [-1.578, 0.928, 10.611], [-3.161, 3.686, 10.864], [-0.525, 3.696, 12.682], [-1.365, 0.954, 12.669], [1.143, 0.942, 13.049], [1.323, 3.774, 14.485], [3.498, 2.304, 14.918], [-1.166, 2.296, 14.971], [1.287, 0.981, 16.271], [0.083, 3.81, 16.785], [2.818, 3.731, 17.279], [-2.011, 3.844, 18.559], [0.154, 2.179, 18.818], [0.466, 5.053, 19.002], [2.764, 3.695, 20.38], [1.581, 1.196, 20.841], [-0.433, 3.69, 21.179]]}}], "notes_on_the_results": {"notes": ["in its cell the two crystals have mixed, so the interface isn't abrupt: the barrier there is that of the mixed layer found, and not of the contact's own crystal and face, and the interface energy includes the heat of that reaction, as far as this thin cell and short search let it go", "the search could add or remove atoms at the chemical potentials given, as if from a reservoir, and the interface energy includes what that gained; had the two crystals been their only source, with pure elements left over, the same cells would give 2.42 J/m², or less if those elements reacted in turn"]}, "run_times": ["structure search with the learned potential PET-MAD, 2 runs (71 to 185 atoms): 458 to 973 s each on 16 vCPUs (AMD EPYC).", "r²SCAN relaxation in our DFT code (71 atoms): 200 s on 16 vCPUs (AMD EPYC).", "r²SCAN single point in our DFT code (71 atoms): 158 s on 16 vCPUs (AMD EPYC)."]}